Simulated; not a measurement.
{"formula": "NaBeGaCl4", "space_group": "P2_1/m", "property": "orbital make-up of the electronic states", "method": {"name": "r²SCAN, with Löwdin's projections of the states", "program": "our DFT code", "known_error": "In our tests on 61 crystals, our DFT code and VASP agreed within 0.05 eV on a centre and 1 point on a share nine times in ten, but another choice of orbitals often changes a share by 10 to 60% of itself, and typically moves a centre by 0.1 eV, or by 0.3 for an early metal's d and 0.7 for a metal's p."}, "notes": ["Our DFT code projects the states on free atoms' orbitals, made orthogonal by Löwdin's method, and our own script averages over energy, so counts and shares are approximate.", "A shell's centre is the mean energy of the middle 80% of its filled states, over all its element's atoms, and its marks are the means around their 10% and 90% points. Its count includes its share of the bonds, so a formally empty shell has one too.", "Energies are from the valence-band top, and states are counted down to −17 eV. A shell may have gaps between its marks, so its centre is a mean and needn't be a level. Weight in a distant band can pull a mark far out, and the centre too.", "The shares of the highest filled and the lowest empty state are means over any states that are degenerate with them. Those within 0.3 eV can differ, since a flatter band nearby can outweigh that state.", "The rest of the states lies in shells that aren't named, such as most elements' outer s, or in no orbital, as between the atoms. Most metals' empty p shells aren't projected on, so their neighbours' counts and shares take in part of that weight.", "The remaining notes are on the crystal's structure and ground state.", "The gap of a halide in r²SCAN is typically 25 to 35% too narrow, by our tests."], "values": {"filled_shells": {"Ga 4s": {"electrons_per_atom": 1.9, "centre_eV": -2.22, "lower_mark_eV": -4.7, "upper_mark_eV": -0.3}, "Ga 4p": {"electrons_per_atom": 0.7, "centre_eV": null, "lower_mark_eV": null, "upper_mark_eV": -1.1}, "Cl 3p": {"electrons_per_atom": 5.5, "centre_eV": -2.09, "lower_mark_eV": -4.0, "upper_mark_eV": -1.0}}, "shares_within_0.3_eV_of_the_valence_band_top_percent": {"Cl 3p": 53, "Ga 4s": 42, "Ga 4p": 2, "the rest": 3}, "shares_within_0.3_eV_of_the_conduction_band_bottom_percent": {"Ga 4p": 77, "Cl 3p": 5, "the rest": 18}, "shares_of_the_highest_filled_state_percent": {"Cl 3p": 57, "Ga 4s": 39, "Ga 4p": 2, "the rest": 2}, "shares_of_the_lowest_empty_state_percent": {"Ga 4p": 75, "Cl 3p": 3, "the rest": 22}}, "structure": {"cell": {"a": 6.487, "b": 6.649, "c": 8.107, "beta": 108.09}, "sites": [["Na", "2e", 0.2291, 0.25, 0.0636], ["Be", "2e", 0.7727, 0.25, 0.1872], ["Ga", "2e", 0.2578, 0.25, 0.5989], ["Cl", "2e", 0.5957, 0.25, 0.3501], ["Cl", "2e", 0.5859, 0.25, 0.9337], ["Cl", "4f", 0.0262, 0.5065, 0.77]], "relaxed_in": "r²SCAN", "starting_structure": "a calculated one from the Alexandria database"}, "ground_state": {"method": "r²SCAN", "program": "our DFT code", "energy_above_hull_meV_per_atom": 73, "magnetic_order": "none"}, "notes_on_the_results": {"notes": ["Part of Ga 4p lies far down, among the s bands, which pull its lower mark down to −14.5 eV, and can pull its centre too, which comes out at −4.18 eV, so neither is given as a value."]}, "run_times": {"this_property": ["Our DFT code, r²SCAN single point with density of states (14 atoms, 4×4×4 k-mesh, 648-point k-mesh for the density of states): 25 s on 16 vCPUs (Intel Xeon)."]}}